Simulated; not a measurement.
{"material": "amorphous SiO₂/largely crystalline HfO₂ with an oxide layer of 75% Ti and 25% Sr", "family": "dipole layers between amorphous silica and largely crystalline hafnia", "design": {"dopant": "Ti", "codopant": "Sr", "share": 25}, "added_cations_1e14_per_cm2": {"Sr": 1.81, "Ti": 5.44}, "method": "Learned potentials made this structure. NEP89 quenched the two films, and PET-MAD relaxed them, and then, with every mass set to 25 u, melted the middle of the stack at 5000 K, held it at 3200 K for 4.5 ps, cooled it to 1400 K in 9 ps and then to 100 K, and relaxed it. r²SCAN at 500 eV (PAW, Γ point, dipole correction) then relaxed it for up to 12 steps, towards 0.12 eV/Å. Atoms tagged 0 stayed where the potentials put them, and those tagged 2 moved as one body. The undoped stacks' and crystalline oxides' values were calculated beforehand in the DFT code, with the same PAW files. A threshold shift is the vacuum step of a blank, which is the same stack with a layer of HfO₂, less this stack's.", "check_against_measurements": "This method missed its check: for six elements, differences between mean shifts were 0.32 V off, where 0.25 was allowed and predicting no change gives 0.44. That supports a large change's direction, and not its size. The other quantities are unchecked. Measured with Sr alone, in other stacks: the most negative of five caps of unknown dose (Kirsch et al., Applied Physics Letters, 2008), whose shifts were 0.25 to 0.6 V in size (Sivasubramani et al., VLSI Symposium 2007). Measured with Ti alone, in other stacks: about +0.25 V for 1 nm of its oxide (Maeng et al., Applied Physics Letters 96, 082905, 2010).", "limits": "There is no silicon channel, gate metal or fixed charge, and the layer was put at the interface by hand. The potentials have no explicit long-range electrostatics. PET-MAD's energies favour large dipoles more than r²SCAN's do, so it probably exaggerates differences between layers. The slab's free faces can set its gap. The melt's height is fixed by an assumed volume for each oxide, which the added thickness mostly repeats.", "note": "This is one small glass. Its step scatters from glass to glass by 0.6 to 1.2 V, depending on the layer, so only the mean of many is a prediction. A state's shares are as the DFT code divides it among the atoms, and another division would give other shares.", "zero_of_the_shifts": "The blank only adds HfO₂ to HfO₂, which should shift nothing, yet its vacuum step lies 0.26 ± 0.05 V from that of the stack with no layer, for an unknown cause. So the zero of these shifts is unsure by about that much, and those from the blank were mostly more negative than the measured ones.", "threshold_shift_of_all_cells_V": {"mean": -0.443, "standard_error": 0.079, "cells": 128, "mean_from_the_stack_with_no_layer": -0.178}, "r2SCAN": {"vacuum_step_hafnia_less_silica_eV": 0.365, "slab_gap_eV": 3.269, "highest_filled_state_shares": {"O": 0.95, "Si": 0.0, "Hf": 0.04, "Ti": 0.0, "Sr": 0.0}, "lowest_empty_state_shares": {"O": 0.26, "Si": 0.01, "Hf": 0.05, "Ti": 0.67, "Sr": 0.01}, "threshold_shift_V": -2.01, "largest_force_left_eV_per_angstrom": 0.12, "dopants": {"Sr": {"effective_coordination_number": 4.93, "oxygen_bond_angstrom": 2.519, "share_of_its_oxygens_on_Si": 0.0, "share_of_its_oxygens_on_Hf": 0.78}, "Ti": {"effective_coordination_number": 4.53, "oxygen_bond_angstrom": 1.887, "share_of_its_oxygens_on_Si": 0.04, "share_of_its_oxygens_on_Hf": 0.79}}, "Si_O_Si_bridges": 47, "oxygens_on_one_Si": 2, "O_O_bonds": 0}, "structure_from_the_learned_potentials": {"cell_angstrom": [10.5, 10.5, 29.0], "elements": "O Si Si O O Si Si O O Si O O Si O O O O O Si O O O O O O O O O Si O O Si O O O Si Si O O O Si O O O Si O O Si O O Si Si Si O Si O O O O Si O O Si Si Si O Si Si O O O O O O Hf O Hf Hf O O O O Hf Hf O Hf O O O O O O Hf Hf O O Hf Hf O O Hf O O Hf Hf O O O O Hf Hf O O Hf O O Hf O O O O O Hf O O Hf O Hf O Hf O O O O Hf O O O Hf O O O O Hf O O O Ti O Ti Ti O Ti O O O Ti O O O Sr O Sr O O Ti", "tags": "0111010000010110100011110101010100000000111101111010001110010101110110011122112221212211122212112211221222211112112111221212121112222212112211211111111111111111111111", "positions_angstrom": [[0.079, 10.281, 7.66], [7.268, 2.216, 11.727], [7.062, 5.79, 10.525], [1.11, 3.562, 9.804], [1.404, 2.57, 7.456], [6.462, 3.22, 9.068], [5.028, 10.358, 7.024], [2.867, 2.865, 5.346], [10.083, 4.404, 7.679], [9.795, 4.608, 6.068], [2.537, 8.238, 8.428], [7.499, 2.54, 10.148], [1.362, 2.436, 5.834], [8.78, 8.425, 11.652], [4.08, 0.311, 10.755], [9.0, 10.304, 5.5], [7.24, 7.23, 9.804], [5.268, 10.115, 8.603], [1.043, 3.939, 8.256], [8.203, 4.44, 5.717], [8.596, 9.234, 9.18], [5.743, 6.061, 11.494], [0.474, 2.198, 11.929], [0.559, 8.771, 10.176], [4.459, 1.349, 6.72], [0.086, 10.12, 12.299], [0.972, 0.906, 5.444], [4.406, 8.153, 10.394], [0.024, 10.211, 6.022], [1.135, 4.692, 12.099], [4.045, 9.175, 6.491], [4.44, 1.897, 10.916], [6.815, 3.069, 7.5], [0.403, 8.743, 5.501], [2.076, 5.134, 7.861], [9.358, 0.05, 8.712], [3.682, 5.298, 8.083], [0.218, 3.483, 5.307], [10.279, 6.094, 5.618], [7.656, 1.917, 5.381], [4.349, 6.588, 10.857], [0.583, 7.305, 12.361], [8.431, 5.348, 11.211], [3.077, 2.709, 11.409], [0.621, 7.326, 6.241], [3.937, 5.56, 9.663], [5.689, 1.888, 11.966], [5.024, 9.633, 10.128], [6.513, 9.583, 10.817], [2.228, 7.192, 6.03], [10.405, 8.63, 11.667], [4.264, 2.882, 6.192], [7.805, 0.562, 6.246], [8.265, 0.832, 7.791], [9.978, 0.954, 11.581], [5.021, 2.571, 9.554], [6.55, 4.8, 9.356], [6.435, 10.212, 6.242], [4.238, 3.925, 7.449], [1.577, 6.242, 11.623], [4.31, 6.599, 7.329], [1.309, 6.394, 10.037], [3.308, 7.849, 7.039], [1.543, 3.234, 11.299], [1.147, 7.72, 9.085], [9.934, 0.873, 9.97], [7.058, 3.302, 5.929], [7.755, 8.623, 10.386], [3.136, 6.463, 11.954], [5.545, 3.432, 5.312], [0.199, 7.421, 7.826], [8.433, 1.103, 12.093], [9.745, 7.288, 20.061], [7.261, 5.556, 17.9], [4.221, 3.784, 22.167], [0.339, 3.787, 23.641], [5.876, 9.124, 19.514], [9.274, 4.614, 12.92], [5.636, 5.539, 21.684], [3.107, 5.534, 21.879], [2.781, 0.283, 23.689], [6.028, 3.201, 15.228], [6.885, 2.033, 23.267], [0.658, 5.539, 19.613], [8.358, 5.534, 21.879], [6.886, 9.033, 23.267], [2.25, 2.069, 18.005], [1.8, 0.182, 19.539], [9.765, 5.54, 18.14], [8.03, 7.282, 23.691], [5.59, 3.787, 23.639], [5.634, 2.037, 21.682], [3.223, 3.829, 18.327], [1.636, 9.032, 23.269], [9.908, 2.209, 18.107], [9.748, 3.822, 20.076], [1.636, 5.533, 23.27], [4.222, 7.284, 22.168], [9.918, 8.86, 18.064], [5.858, 6.03, 15.345], [1.635, 2.033, 23.267], [0.34, 0.287, 23.64], [4.481, 3.851, 20.049], [9.473, 3.784, 22.167], [9.472, 7.286, 22.167], [0.339, 7.288, 23.643], [0.385, 2.038, 21.684], [1.935, 8.76, 17.86], [9.784, 0.272, 19.978], [8.472, 7.31, 18.353], [5.871, 5.55, 19.566], [3.108, 9.033, 21.879], [7.048, 3.783, 19.724], [8.561, 3.834, 18.358], [8.031, 0.283, 23.69], [1.757, 3.754, 19.824], [8.618, 0.274, 18.291], [2.137, 5.607, 18.221], [2.78, 7.281, 23.692], [3.107, 2.036, 21.878], [6.974, 7.31, 19.745], [8.357, 9.035, 21.879], [3.156, 0.04, 17.811], [2.782, 3.783, 23.693], [4.707, 0.492, 16.467], [9.471, 0.285, 22.166], [4.526, 0.402, 19.842], [5.918, 2.011, 19.596], [7.069, 0.323, 19.83], [4.221, 0.285, 22.166], [5.589, 0.288, 23.64], [0.387, 5.538, 21.685], [8.358, 2.035, 21.877], [5.589, 7.287, 23.643], [0.714, 8.965, 19.624], [0.386, 9.037, 21.683], [1.912, 0.16, 16.188], [4.401, 8.875, 18.169], [6.886, 5.533, 23.269], [5.636, 9.037, 21.684], [4.436, 7.146, 19.992], [7.288, 1.856, 17.858], [8.031, 3.783, 23.692], [0.779, 1.994, 19.582], [7.576, 3.396, 12.79], [4.929, 2.636, 17.9], [8.25, 7.305, 16.287], [7.802, 2.824, 14.797], [7.37, 9.152, 18.006], [7.529, 5.73, 15.876], [0.547, 9.41, 16.422], [7.441, 1.16, 15.249], [3.167, 7.264, 18.39], [1.833, 7.316, 19.88], [8.344, 3.906, 16.25], [3.151, 4.139, 16.207], [4.189, 5.632, 16.121], [9.643, 0.196, 16.438], [3.278, 7.083, 16.387], [0.075, 8.601, 15.007], [8.281, 9.296, 14.905], [4.616, 5.557, 17.958], [0.769, 2.267, 15.971], [8.459, 5.716, 14.176], [9.688, 3.127, 14.156], [5.845, 1.826, 16.458]]}, "structure_after_r2SCAN": {"cell_angstrom": [10.5, 10.5, 29.0], "elements": "O Si Si O O Si Si O O Si O O Si O O O O O Si O O O O O O O O O Si O O Si O O O Si Si O O O Si O O O Si O O Si O O Si Si Si O Si O O O O Si O O Si Si Si O Si Si O O O O O O Hf O Hf Hf O O O O Hf Hf O Hf O O O O O O Hf Hf O O Hf Hf O O Hf O O Hf Hf O O O O Hf Hf O O Hf O O Hf O O O O O Hf O O Hf O Hf O Hf O O O O Hf O O O Hf O O O O Hf O O O Ti O Ti Ti O Ti O O O Ti O O O Sr O Sr O O Ti", "tags": "0111010000010110100011110101010100000000111101111010001110010101110110011122112221212211122212112211221222211112112111221212121112222212112211211111111111111111111111", "positions_angstrom": [[0.079, 10.281, 7.66], [7.368, 2.425, 11.813], [7.054, 5.85, 10.43], [1.148, 3.535, 9.795], [1.404, 2.57, 7.456], [6.519, 3.247, 9.087], [5.028, 10.358, 7.024], [2.867, 2.865, 5.346], [10.083, 4.404, 7.679], [9.795, 4.608, 6.068], [2.537, 8.238, 8.428], [7.576, 2.666, 10.197], [1.362, 2.436, 5.834], [8.771, 8.363, 11.569], [4.19, 0.363, 10.821], [9.0, 10.304, 5.5], [7.157, 7.286, 9.692], [5.268, 10.115, 8.603], [1.043, 3.939, 8.256], [8.203, 4.44, 5.717], [8.624, 9.203, 9.115], [5.761, 6.087, 11.442], [0.582, 2.151, 11.927], [0.584, 8.754, 10.188], [4.459, 1.349, 6.72], [0.047, 10.095, 12.27], [0.972, 0.906, 5.444], [4.432, 8.2, 10.38], [0.024, 10.211, 6.022], [1.255, 4.692, 12.064], [4.045, 9.175, 6.491], [4.538, 1.952, 10.97], [6.815, 3.069, 7.5], [0.403, 8.743, 5.501], [2.076, 5.134, 7.861], [9.358, 0.05, 8.712], [3.682, 5.298, 8.083], [0.218, 3.483, 5.307], [10.279, 6.094, 5.618], [7.656, 1.917, 5.381], [4.366, 6.637, 10.838], [0.5, 7.217, 12.348], [8.464, 5.481, 11.058], [3.156, 2.749, 11.401], [0.621, 7.326, 6.241], [3.93, 5.59, 9.658], [5.787, 2.033, 12.021], [5.07, 9.673, 10.147], [6.57, 9.622, 10.794], [2.228, 7.192, 6.03], [10.372, 8.61, 11.652], [4.264, 2.882, 6.192], [7.805, 0.562, 6.246], [8.265, 0.832, 7.791], [10.001, 0.983, 11.608], [5.1, 2.572, 9.569], [6.544, 4.842, 9.277], [6.435, 10.212, 6.242], [4.238, 3.925, 7.449], [1.609, 6.232, 11.6], [4.31, 6.599, 7.329], [1.312, 6.383, 10.021], [3.308, 7.849, 7.039], [1.603, 3.228, 11.3], [1.152, 7.712, 9.085], [9.885, 0.865, 9.992], [7.058, 3.302, 5.929], [7.756, 8.622, 10.321], [3.144, 6.565, 11.93], [5.545, 3.432, 5.312], [0.199, 7.421, 7.826], [8.505, 1.28, 12.189], [9.795, 8.101, 20.161], [7.292, 6.26, 17.985], [4.285, 4.603, 22.297], [0.403, 4.606, 23.772], [5.931, 9.907, 19.621], [9.245, 5.119, 12.909], [5.7, 6.358, 21.814], [3.17, 6.353, 22.009], [2.845, 1.102, 23.82], [6.187, 4.139, 15.422], [6.948, 2.852, 23.398], [0.716, 6.356, 19.753], [8.422, 6.353, 22.01], [6.949, 9.851, 23.398], [2.31, 2.888, 18.138], [1.854, 0.992, 19.678], [9.814, 6.324, 18.283], [8.094, 8.101, 23.821], [5.654, 4.606, 23.77], [5.698, 2.856, 21.812], [3.274, 4.661, 18.462], [1.7, 9.85, 23.399], [9.955, 2.967, 18.267], [9.821, 4.62, 20.198], [1.699, 6.352, 23.4], [4.286, 8.103, 22.299], [9.937, 9.659, 18.165], [5.874, 6.895, 15.486], [1.699, 2.852, 23.398], [0.403, 1.106, 23.771], [4.538, 4.685, 20.176], [9.536, 4.603, 22.298], [9.535, 8.104, 22.298], [0.403, 8.107, 23.774], [0.448, 2.857, 21.814], [1.953, 9.59, 17.986], [9.842, 1.055, 20.109], [8.542, 8.056, 18.428], [5.925, 6.329, 19.698], [3.172, 9.852, 22.01], [7.119, 4.574, 19.879], [8.628, 4.608, 18.503], [8.095, 1.102, 23.82], [1.819, 4.575, 19.957], [8.665, 1.065, 18.439], [2.183, 6.438, 18.364], [2.844, 8.1, 23.822], [3.171, 2.854, 22.008], [7.043, 8.091, 19.799], [8.421, 9.853, 22.01], [3.166, 0.864, 17.952], [2.845, 4.602, 23.823], [4.712, 1.385, 16.599], [9.535, 1.104, 22.296], [4.586, 1.234, 19.95], [5.975, 2.81, 19.738], [7.134, 1.096, 19.937], [4.284, 1.104, 22.297], [5.653, 1.107, 23.77], [0.45, 6.357, 21.815], [8.421, 2.854, 22.008], [5.652, 8.106, 23.773], [0.743, 9.778, 19.75], [0.45, 9.856, 21.814], [1.919, 0.985, 16.308], [4.43, 9.714, 18.303], [6.95, 6.352, 23.399], [5.7, 9.856, 21.815], [4.515, 7.983, 20.116], [7.327, 2.652, 17.987], [8.095, 4.602, 23.822], [0.845, 2.81, 19.732], [7.655, 3.672, 12.79], [5.009, 3.51, 18.048], [8.375, 7.878, 16.33], [7.866, 3.571, 14.915], [7.407, 9.933, 18.028], [7.514, 6.361, 15.98], [0.557, 10.228, 16.532], [7.385, 1.94, 15.374], [3.213, 8.102, 18.544], [1.899, 8.152, 20.025], [8.568, 4.604, 16.367], [3.218, 4.966, 16.345], [4.22, 6.49, 16.269], [9.647, 1.01, 16.557], [3.304, 7.938, 16.535], [0.024, 9.404, 15.146], [8.152, 10.043, 15.278], [4.658, 6.404, 18.095], [0.759, 3.105, 16.114], [8.207, 6.042, 14.147], [9.779, 3.736, 14.151], [5.879, 2.688, 16.617]]}, "run_times": ["melt and quench of 2 cells with the learned potential PET-MAD, 64 runs (166 atoms): 2,059 to 6,243 s each on 4 vCPUs (AMD EPYC, Intel Xeon).", "r²SCAN relaxation, 128 runs (166 atoms): 95 to 902 s each on 16 vCPUs (AMD EPYC, Intel Xeon).", "HSE06 single point, 4 runs (166 atoms): 474 to 616 s each on 16 vCPUs (AMD EPYC)."]}